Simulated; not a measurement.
{"formula": "Rb6PbCl8", "space_group": "R-3", "property": "spin–orbit splittings at the band edges", "method": {"name": "r²SCAN with spin–orbit coupling", "program": "dft", "known_error": "In our tests on 11 semiconductors with no atom heavier than tellurium, r²SCAN's split-off energies were typically 5% under the measured ones (in Carrier and Wei, arXiv:cond-mat/0403409), while its gaps are usually too narrow, and its spin splittings have had only one test against measurement (Sakano et al., arXiv:1205.3005)."}, "notes": ["The bands, and so the gap, were made self-consistent with spin–orbit coupling, with no atom moved.", "The crystal has an inversion, which with time reversal keeps every level twofold, so no band's spins are split.", "The ground state's gap with the coupling is from another run, whose band edges were sought in another way.", "Coordinates of k are in the reciprocal axes of the conventional cell.", "The remaining notes are on the crystal's structure and ground state.", "Without spin–orbit coupling, the gap in r²SCAN+rVV10 of a halide of Tl or Pb is typically about 10% too narrow.", "With spin–orbit coupling a gap in r²SCAN+rVV10 is usually too narrow, so it needn't be nearer the real one than the gap without."], "structure": {"cell": {"a": 9.51, "c": 19.15}, "sites": [["Rb", "18f", 0.0156, 0.4044, 0.9199], ["Pb", "3a", 0, 0, 0], ["Cl", "6c", 0, 0, 0.3414], ["Cl", "18f", 0.0085, 0.2549, 0.0853]], "relaxed_in": "r²SCAN+rVV10", "starting_structure": "a calculated one from the Alexandria database"}, "values": {"r²SCAN_gap_without_the_coupling_eV": 4.94, "r²SCAN_gap_with_the_coupling_eV": 4.05, "valence_top_at": "zone-boundary point k = (0, 0, 1.5)", "conduction_bottom_at": "zone-boundary point k = (0.5, 0, 0.5)", "valence_spin_splitting_meV": 0, "valence_spin_splitting_coefficient_α_eV_Å": 0, "conduction_spin_splitting_meV": 0, "conduction_spin_splitting_coefficient_α_eV_Å": 0}, "ground_state": {"method": "r²SCAN+rVV10", "program": "dft", "energy_above_hull_meV_per_atom": 27, "magnetic_order": "none"}, "notes_on_the_results": {"notes": ["Without the coupling, the conduction edge at the zone-boundary point k = (0.5, 0, 0.5) has three levels within 346 meV. With it, the second pair of levels there lies 1.28 eV higher than the first, and the third 1.56 eV higher. The closest fit to one threefold level has a split-off energy of 1.40 eV. That doesn't count as a value, since levels so far apart may be unrelated, and fit by chance.", "Without the coupling, the valence edge isn't a threefold level that lies clear of the other bands, so it gets no split-off energy."]}, "run_times": {"this_property": ["r²SCAN single point, 2 runs (15 atoms): 15 s (3×3×3 k-mesh) and 30 s (80 k-points) on 4 vCPUs (Intel Xeon).", "r²SCAN single point with band energies, 2 runs (15 atoms, 3×3×3 k-mesh): 9 s (bands at 34 k-points) and 14 s (bands at 44 k-points) on 16 vCPUs (Intel Xeon).", "r²SCAN+SOC single point with band energies (15 atoms, 3×3×3 k-mesh, with a search for the band edges over many further k-points): 7 s on 16 vCPUs (AMD EPYC).", "Together these used 11 vCPU-minutes."]}}